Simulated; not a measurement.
{"formula": "Ca2Hf3S8", "space_group": "C2/m", "property": "refractive index and optical absorption", "method": {"name": "r²SCAN by independent particles, moved to HSE06's gap, without excitons, local fields, phonons or spin–orbit coupling", "program": "dft", "known_error": "In our tests on 54 crystals with direct gaps over 1.2 eV, it missed the refractive index measured below the gap by 3% on average, while Abbe numbers were about a quarter too high, and absorption near the edge was often only half the measured."}, "notes": ["The onsets share the error of HSE06's gap. In our tests on 150 semiconductors to which it gave 1 to 4 eV, HSE06 missed the measured gap by 0.3 eV on average, and was up to about 1 eV too narrow in ionic ones.", "The remaining notes are on the crystal's structure and ground state.", "The gap in r²SCAN is typically 20 to 30% too narrow, by our tests."], "values": {"refractive_index_at_long_wavelengths": 2.48, "electronic_permittivity": 6.13, "refractive_index_at_589_nm": 2.68, "refractive_index_at_589_nm_by_polarisation": {"nearly perpendicular to the bc plane": 2.59, "at 4° from c": 2.7, "along b": 2.75}, "birefringence_at_long_wavelengths": 0.106, "birefringence_at_589_nm": 0.16, "abbe_number": null, "onset_of_direct_absorption_at_1_per_μm_eV": 2.68, "onset_above_band_gap_eV": 0.23, "onset_of_direct_absorption_at_10_per_μm_eV": 3.12, "direct_absorption_at_589_nm_per_μm": 0, "efficiency_of_an_ideal_solar_cell_0.5_μm_thick_by_direct_absorption_percent": 8.3}, "structure": {"cell": {"a": 13.799, "b": 7.497, "c": 6.39, "beta": 108.93}, "sites": [["Ca", "4i", 0.2614, 0, 0.8394], ["Hf", "2a", 0, 0, 0], ["Hf", "4h", 0, 0.2636, 0.5], ["S", "4i", 0.1072, 0, 0.4069], ["S", "4i", 0.3875, 0, 0.5629], ["S", "8j", 0.1108, 0.2336, 0.9029]], "relaxed_in": "r²SCAN", "starting_structure": "a calculated one from the Alexandria database"}, "ground_state": {"method": "r²SCAN", "program": "dft", "energy_above_hull_meV_per_atom": 21, "magnetic_order": "none"}, "notes_on_the_results": {"notes": ["Every transition is moved up by 0.56 eV, which makes the least direct gap 2.62 eV, as in HSE06. The band gap in HSE06 is 2.45 eV, and without phonons nothing is absorbed between the two.", "The transition across r²SCAN's least direct gap, at Γ, is weak: its Kane energy 2|p|²/m is 0.10 eV, as a mean over polarisations. The first transition at that point whose mean Kane energy is 1 eV or more lies 0.92 eV higher.", "Some polarisation reaches 1 per μm at 2.65 eV, and at 2.86 eV all of them do, a spread of 0.21 eV. The first polarisation lies at 7° from a and the last at 35° from c, 81° apart.", "Up to 10 eV, the mean ε₂, smoothed, has peaks of 7.7 at 3.7 eV and 7.6 at 7.6 eV.", "The mean index rises by 0.2320 from 656 to 486 nm, for an Abbe number of 7.3, which doesn't count, since the crystal absorbs at or near those wavelengths.", "Sunlight (AM1.5G) offers 6.8 mA/cm² above the band gap of 2.45 eV, of which a film 500 nm thick on a mirror, with no reflection at its front, absorbs 4.2 by direct transitions. With only the radiative loss of a perfect absorber with that gap, a film's efficiency would be 8.3%."]}, "run_times": {"this_property": ["HSE06 single point with band energies (13 atoms, 32 k-points, bands at 9 k-points): 33 s on 16 vCPUs (AMD EPYC).", "r²SCAN single point with independent-particle optics, 2 runs (13 atoms, 60 k-points): 21 s (1 k-point for the optics, 48 empty bands) and 6.1 min (83 empty bands) on 4 vCPUs (AMD EPYC).", "Together these used 35 vCPU-minutes."]}}